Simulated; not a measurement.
{"pair": "Ar–Cu", "atomic_numbers": [18, 29], "series": ["Short-range repulsion between Ar and another atom", "Short-range repulsion between Cu and another atom"], "about": "The energy of two neutral atoms as they're pushed together, over that of the separate atoms in the same method. It sets how an ion scatters and slows in plasma etching, sputtering and implantation. Each value is that of the lowest electronic state found with the nuclei at rest. A real collision can be too fast to stay in that state, and can eject electrons, and in a solid the neighbours change the last few eV.", "method": "All-electron calculations in PySCF, spin-unrestricted, with scalar relativity (spin-free X2C), Gaussian nuclei, density fitting and no spin–orbit coupling. The basis is Dyall's uncontracted all-electron triple-zeta one, to which we added even-tempered diffuse functions, and d and f functions in its gaps. It has no counterpoise correction. Of the functionals, r²SCAN is the main one, and only ωB97M-V has a term for dispersion.", "search": "At each distance r²SCAN searched the spins and the numbers of filled σ, π, δ and φ orbitals, in the like double-zeta basis, with real orbitals and the symmetry C2v. It moved one electron at a time, tried the neighbouring distances' configurations and orbitals, and tried opposite spins on the two atoms. The other methods ranked up to twelve of its configurations within 2 eV of its lowest, in that basis. Its own lowest few and each of theirs were then run in the triple-zeta basis, where each method gives its lowest. They all start from r²SCAN's orbitals, so they can miss a state that it puts higher or lacks, as where Hartree–Fock would part the two spins further, or slide into another of the same symmetry. No solution's stability was tested, so one may be a saddle point, and too high. For each free atom, up to eight within 2 eV were run in every method. A d-block atom was also run from every high-spin filling of its s and d orbitals, and of their hybrids. Under about 100 eV, Hartree–Fock then made a like search of its own for the pair, and gives the lower of its two results. MP2 and CCSD(T) weren't run on that search's states.", "correlated_methods": "CCSD(T) is unrestricted MP2 in the triple-zeta basis, plus the difference between CCSD(T) and MP2 in the double-zeta one, without its highest empty orbitals. For the pair it's the lowest over the configurations that are lowest in r²SCAN, ωB97M-V or MP2. A run with an amplitude over 0.6 has broken down, and isn't counted, for the pair or for an atom. CCSD(T) also needs the same Hartree–Fock determinant in both bases. So under 100 eV it isn't given where a jump in the difference between their MP2 correlation energies suggests otherwise, as at about 0.2% of points. MP2 and CCSD(T) correlate the outer 35 of the 47 electrons, and are given only at distances where a gap still lies between those and the rest. In MP2 tests of four heavy pairs that freeze shallow shells, that raised the repulsion by up to 4% at 20 to 110 eV, and by up to 16% at a few eV.", "formulas": "ZBL, Kr–C and Molière aren't calculations of this pair. They're the general screened Coulomb formulas that simulators of sputtering and implantation use, with the last two on Firsov's screening length, as in SDTrimSP's manual (Mutzke et al., report IPP 2019-02).", "numerical_checks": "A sample of 89 pairs was searched again, about twice as widely. Atoms with open d shells are the hardest to search, and there is one such atom in 39 of those pairs, and two in 14. Of the sample's 1845 distances, the second search was over 0.05 eV lower at 5 (at worst by 0.08 eV, for Mg–La at 2.2 Å, or 4% of its energy of 2.11 eV), and the first at 4 (at worst by 0.12 eV, for Br–Zr at 2 Å, or 7.1% of its energy of -1.67 eV). At 24 test geometries of 12 pairs, a much finer grid, exact integrals on the same density, and dropping fewer nearly dependent functions each moved r²SCAN's repulsion by at most 0.004 eV, and at most 0.7%.", "lab_check": "This sort of pair hasn't been checked against measurements, which we have only for pairs of noble gases. Pairs of noble gases missed our check against 26 curves of 14 pairs, which were fitted to the scattering of fast beams between 1954 and 1974, and mostly come from one review (Leonas, Sov. Phys. Usp. 15, 266 (1973)). At the middles of those curves, from 0.4 to 78 eV, r²SCAN's closest approach is off by a mean 5.4% (the mark was 5%, the signed mean is +3.7% and the worst 13%), CCSD(T)'s by 5.4% and the ZBL formula's by 9.7%. In its changes between pairs, of a mean 0.61 Å, r²SCAN is off by 21% (the mark was a third), with the right sign in 219 of the 222 over 0.1 Å.", "free_atoms_in_r²SCAN": {"Ar": {"spin": 0, "highest_filled_level_eV": -10.71}, "Cu": {"spin": 1, "highest_filled_level_eV": -4.91}}, "energies_eV": [{"distance_Å": 0.2, "r²SCAN": 9822.8, "LDA": 9804.8, "PBE0": 9818.8, "ωB97M-V": 9823.8, "Hartree–Fock": 9827.1, "MP2": 9827.1, "CCSD(T)": 9825.3, "ZBL": 9621.4, "Kr–C": 9707.8, "Molière": 9402.6}, {"distance_Å": 0.25, "r²SCAN": 6099.3, "LDA": 6084.2, "PBE0": 6096.6, "ωB97M-V": 6100.6, "Hartree–Fock": 6103.9, "MP2": 6103.7, "CCSD(T)": 6102.2, "ZBL": 5965.9, "Kr–C": 6092.7, "Molière": 6011.0}, {"distance_Å": 0.3, "r²SCAN": 3926.6, "LDA": 3914.5, "PBE0": 3924.5, "ωB97M-V": 3927.9, "Hartree–Fock": 3930.2, "MP2": 3929.8, "CCSD(T)": 3928.4, "ZBL": 3913.0, "Kr–C": 4045.3, "Molière": 4101.8}, {"distance_Å": 0.35, "r²SCAN": 2636.3, "LDA": 2626.5, "PBE0": 2634.7, "ωB97M-V": 2637.6, "Hartree–Fock": 2637.8, "MP2": 2639.0, "CCSD(T)": 2637.3, "ZBL": 2675.6, "Kr–C": 2794.8, "Molière": 2930.3}, {"distance_Å": 0.4, "r²SCAN": 1849.0, "LDA": 1840.8, "PBE0": 1847.7, "ωB97M-V": 1850.4, "Hartree–Fock": 1849.5, "MP2": 1851.5, "CCSD(T)": 1849.9, "ZBL": 1890.0, "Kr–C": 1989.7, "Molière": 2163.6}, {"distance_Å": 0.45, "r²SCAN": 1348.0, "LDA": 1341.4, "PBE0": 1347.1, "ωB97M-V": 1349.5, "Hartree–Fock": 1348.8, "MP2": 1350.6, "CCSD(T)": 1349.2, "ZBL": 1370.6, "Kr–C": 1450.8, "Molière": 1636.6}, {"distance_Å": 0.5, "r²SCAN": 1004.7, "LDA": 998.7, "PBE0": 1004.2, "ωB97M-V": 1005.9, "Hartree–Fock": 1007.0, "MP2": 1007.3, "CCSD(T)": 1006.0, "ZBL": 1015.6, "Kr–C": 1078.9, "Molière": 1260.6}, {"distance_Å": 0.6, "r²SCAN": 543.7, "LDA": 539.4, "PBE0": 543.6, "ωB97M-V": 544.8, "Hartree–Fock": 545.3, "MP2": 544.9, "CCSD(T)": 544.3, "ZBL": 586.9, "Kr–C": 625.7, "Molière": 777.1}, {"distance_Å": 0.7, "r²SCAN": 299.7, "LDA": 296.7, "PBE0": 299.9, "ωB97M-V": 300.7, "Hartree–Fock": 301.1, "MP2": 300.7, "CCSD(T)": 300.1, "ZBL": 357.3, "Kr–C": 381.6, "Molière": 496.1}, {"distance_Å": 0.8, "r²SCAN": 175.2, "LDA": 172.8, "PBE0": 175.5, "ωB97M-V": 176.2, "Hartree–Fock": 176.9, "MP2": 176.0, "CCSD(T)": 175.7, "ZBL": 226.0, "Kr–C": 241.8, "Molière": 324.2}, {"distance_Å": 0.9, "r²SCAN": 108.2, "LDA": 106.3, "PBE0": 108.6, "ωB97M-V": 109.2, "Hartree–Fock": 110.3, "MP2": 108.9, "CCSD(T)": 108.8, "ZBL": 147.3, "Kr–C": 157.9, "Molière": 215.5}, {"distance_Å": 1.0, "r²SCAN": 69.27, "LDA": 67.61, "PBE0": 69.73, "ωB97M-V": 70.21, "Hartree–Fock": 71.75, "MP2": 69.85, "CCSD(T)": 69.98, "ZBL": 98.3, "Kr–C": 105.5, "Molière": 145.1}, {"distance_Å": 1.1, "r²SCAN": 44.83, "LDA": 43.39, "PBE0": 45.33, "ωB97M-V": 45.75, "Hartree–Fock": 47.57, "MP2": 45.26, "CCSD(T)": 45.62, "ZBL": 66.95, "Kr–C": 71.76, "Molière": 98.7}, {"distance_Å": 1.2, "r²SCAN": 28.84, "LDA": 27.59, "PBE0": 29.37, "ωB97M-V": 29.73, "Hartree–Fock": 31.66, "MP2": 29.12, "CCSD(T)": 29.63, "ZBL": 46.41, "Kr–C": 49.52, "Molière": 67.71}, {"distance_Å": 1.3, "r²SCAN": 18.34, "LDA": 17.26, "PBE0": 18.86, "ωB97M-V": 19.16, "Hartree–Fock": 21.06, "MP2": 18.5, "CCSD(T)": 19.07, "ZBL": 32.68, "Kr–C": 34.57, "Molière": 46.77}, {"distance_Å": 1.4, "r²SCAN": 11.53, "LDA": 10.59, "PBE0": 12.02, "ωB97M-V": 12.25, "Hartree–Fock": 14.03, "MP2": 11.61, "CCSD(T)": 12.18, "ZBL": 23.34, "Kr–C": 24.35, "Molière": 32.51}, {"distance_Å": 1.5, "r²SCAN": 7.17, "LDA": 6.363, "PBE0": 7.627, "ωB97M-V": 7.8, "Hartree–Fock": 9.42, "MP2": 7.233, "CCSD(T)": 7.737, "ZBL": 16.9, "Kr–C": 17.28, "Molière": 22.71}, {"distance_Å": 1.6, "r²SCAN": 4.428, "LDA": 3.731, "PBE0": 4.845, "ωB97M-V": 4.963, "Hartree–Fock": 6.411, "MP2": 4.501, "CCSD(T)": 4.916, "ZBL": 12.38, "Kr–C": 12.33, "Molière": 15.93}, {"distance_Å": 1.8, "r²SCAN": 1.671, "LDA": 1.154, "PBE0": 2.012, "ωB97M-V": 2.05, "Hartree–Fock": 3.175, "MP2": 1.816, "CCSD(T)": 2.044, "ZBL": 6.87, "Kr–C": 6.376, "Molière": 7.932}, {"distance_Å": 2.0, "r²SCAN": 0.638, "LDA": 0.255, "PBE0": 0.912, "ωB97M-V": 0.902, "Hartree–Fock": 1.777, "MP2": 0.839, "CCSD(T)": 0.938, "ZBL": 3.961, "Kr–C": 3.346, "Molière": 3.999}, {"distance_Å": 2.2, "r²SCAN": 0.256, "LDA": -0.031, "PBE0": 0.468, "ωB97M-V": 0.435, "Hartree–Fock": 1.134, "MP2": 0.459, "CCSD(T)": 0.496, "ZBL": 2.358, "Kr–C": 1.776, "Molière": 2.036}, {"distance_Å": 2.4, "r²SCAN": 0.11, "LDA": -0.106, "PBE0": 0.266, "ωB97M-V": 0.227, "Hartree–Fock": 0.806, "MP2": 0.278, "CCSD(T)": 0.295, "ZBL": 1.441, "Kr–C": 0.951, "Molière": 1.045}, {"distance_Å": 2.6, "r²SCAN": 0.048, "LDA": -0.117, "PBE0": 0.159, "ωB97M-V": 0.121, "Hartree–Fock": 0.617, "MP2": 0.171, "CCSD(T)": 0.184, "ZBL": 0.898, "Kr–C": 0.513, "Molière": 0.541}, {"distance_Å": 2.8, "r²SCAN": 0.017, "LDA": -0.108, "PBE0": 0.094, "ωB97M-V": 0.062, "Hartree–Fock": 0.481, "MP2": 0.098, "CCSD(T)": 0.115, "ZBL": 0.57, "Kr–C": 0.278, "Molière": 0.281}], "closest_approach": {"about": "The turning point of a head-on collision with that energy in the centre-of-mass frame, by interpolating each method's energies.", "values": [{"energy_eV": 1, "distance_Å": {"r²SCAN": 1.906, "LDA": 1.822, "PBE0": 1.975, "ωB97M-V": 1.973, "Hartree–Fock": 2.268, "MP2": 1.95, "CCSD(T)": 1.982, "ZBL": 2.554, "Kr–C": 2.384, "Molière": 2.413}, "formulas'_errors_in_%_of_r²SCAN's_distance": {"ZBL": 34.0, "Kr–C": 25.1, "Molière": 26.7}, "of_the_methods_but_Hartree–Fock": {"spread_in_%_of_r²SCAN's_distance": 8.4, "against_ZBL": "all stop the atoms closer together"}}, {"energy_eV": 3, "distance_Å": {"r²SCAN": 1.68, "LDA": 1.639, "PBE0": 1.707, "ωB97M-V": 1.712, "Hartree–Fock": 1.818, "MP2": 1.687, "CCSD(T)": 1.71, "ZBL": 2.106, "Kr–C": 2.034, "Molière": 2.085}, "formulas'_errors_in_%_of_r²SCAN's_distance": {"ZBL": 25.4, "Kr–C": 21.1, "Molière": 24.1}, "of_the_methods_but_Hartree–Fock": {"spread_in_%_of_r²SCAN's_distance": 4.4, "against_ZBL": "all stop the atoms closer together"}}, {"energy_eV": 10, "distance_Å": {"r²SCAN": 1.43, "LDA": 1.411, "PBE0": 1.44, "ωB97M-V": 1.445, "Hartree–Fock": 1.485, "MP2": 1.432, "CCSD(T)": 1.444, "ZBL": 1.671, "Kr–C": 1.663, "Molière": 1.733}, "formulas'_errors_in_%_of_r²SCAN's_distance": {"ZBL": 16.8, "Kr–C": 16.3, "Molière": 21.2}, "of_the_methods_but_Hartree–Fock": {"spread_in_%_of_r²SCAN's_distance": 2.3, "against_ZBL": "all stop the atoms closer together"}}, {"energy_eV": 30, "distance_Å": {"r²SCAN": 1.191, "LDA": 1.182, "PBE0": 1.195, "ωB97M-V": 1.198, "Hartree–Fock": 1.213, "MP2": 1.193, "CCSD(T)": 1.197, "ZBL": 1.325, "Kr–C": 1.34, "Molière": 1.422}, "formulas'_errors_in_%_of_r²SCAN's_distance": {"ZBL": 11.2, "Kr–C": 12.5, "Molière": 19.4}, "of_the_methods_but_Hartree–Fock": {"spread_in_%_of_r²SCAN's_distance": 1.4, "against_ZBL": "all stop the atoms closer together"}}, {"energy_eV": 100, "distance_Å": {"r²SCAN": 0.917, "LDA": 0.913, "PBE0": 0.918, "ωB97M-V": 0.919, "Hartree–Fock": 0.922, "MP2": 0.919, "CCSD(T)": 0.919, "ZBL": 0.996, "Kr–C": 1.014, "Molière": 1.097}, "formulas'_errors_in_%_of_r²SCAN's_distance": {"ZBL": 8.5, "Kr–C": 10.5, "Molière": 19.5}, "of_the_methods_but_Hartree–Fock": {"spread_in_%_of_r²SCAN's_distance": 0.7, "against_ZBL": "all stop the atoms closer together"}}, {"energy_eV": 300, "distance_Å": {"r²SCAN": 0.7, "LDA": 0.698, "PBE0": 0.7, "ωB97M-V": 0.7, "Hartree–Fock": 0.701, "MP2": 0.7, "CCSD(T)": 0.7, "ZBL": 0.737, "Kr–C": 0.752, "Molière": 0.819}, "formulas'_errors_in_%_of_r²SCAN's_distance": {"ZBL": 5.4, "Kr–C": 7.4, "Molière": 17.0}, "of_the_methods_but_Hartree–Fock": {"spread_in_%_of_r²SCAN's_distance": 0.3, "against_ZBL": "all stop the atoms closer together"}}, {"energy_eV": 1000, "distance_Å": {"r²SCAN": 0.501, "LDA": 0.4998, "PBE0": 0.501, "ωB97M-V": 0.501, "Hartree–Fock": 0.501, "MP2": 0.501, "CCSD(T)": 0.501, "ZBL": 0.503, "Kr–C": 0.513, "Molière": 0.547}, "formulas'_errors_in_%_of_r²SCAN's_distance": {"ZBL": 0.4, "Kr–C": 2.5, "Molière": 9.2}, "of_the_methods_but_Hartree–Fock": {"spread_in_%_of_r²SCAN's_distance": 0.3, "against_ZBL": "all stop the atoms closer together"}}, {"energy_eV": 3000, "distance_Å": {"r²SCAN": 0.3332, "LDA": 0.3327, "PBE0": 0.3331, "ωB97M-V": 0.3332, "Hartree–Fock": 0.3332, "MP2": 0.3333, "CCSD(T)": 0.3332, "ZBL": 0.3344, "Kr–C": 0.3401, "Molière": 0.3463}, "formulas'_errors_in_%_of_r²SCAN's_distance": {"ZBL": 0.4, "Kr–C": 2.1, "Molière": 4.0}, "of_the_methods_but_Hartree–Fock": {"spread_in_%_of_r²SCAN's_distance": 0.2, "against_ZBL": "all stop the atoms closer together"}}]}, "momentum_transfer_cross_section": {"about": "The classical scattering integral of 1 − cos θ over the impact area, at that energy in the centre-of-mass frame, by our own quadrature. A calculated curve counts only where it's positive, so the pair's attraction is left out. The nuclear stopping is the energy that the moving atom loses to one at rest, integrated over the impact area, and so is that area times half its loss in a head-on collision. It's for the elements' mean masses, and leaves out electronic stopping.", "values": [{"energy_eV": 100, "area_Å²": {"r²SCAN": 3.14, "LDA": 3.11, "PBE0": 3.15, "ωB97M-V": 3.16, "Hartree–Fock": 3.18, "MP2": 3.15, "CCSD(T)": 3.15, "ZBL": 3.72, "Kr–C": 3.86, "Molière": 4.46}, "formulas'_errors_in_%_of_r²SCAN's_area": {"ZBL": 18.5, "Kr–C": 22.8, "Molière": 42.0}, "nuclear_stopping": {"Ar on Cu": {"energy_in_the_laboratory_eV": 163, "eV_Å²": {"r²SCAN": 242.0, "ZBL": 287.0}}, "Cu on Ar": {"energy_in_the_laboratory_eV": 259, "eV_Å²": {"r²SCAN": 386.0, "ZBL": 457.0}}}}, {"energy_eV": 300, "area_Å²": {"r²SCAN": 1.85, "LDA": 1.84, "PBE0": 1.85, "ωB97M-V": 1.86, "Hartree–Fock": 1.86, "MP2": 1.86, "CCSD(T)": 1.85, "ZBL": 2.11, "Kr–C": 2.2, "Molière": 2.6}, "formulas'_errors_in_%_of_r²SCAN's_area": {"ZBL": 14.0, "Kr–C": 18.6, "Molière": 40.5}, "nuclear_stopping": {"Ar on Cu": {"energy_in_the_laboratory_eV": 489, "eV_Å²": {"r²SCAN": 429.0, "ZBL": 489.0}}, "Cu on Ar": {"energy_in_the_laboratory_eV": 777, "eV_Å²": {"r²SCAN": 683.0, "ZBL": 778.0}}}}, {"energy_eV": 1000, "area_Å²": {"r²SCAN": 0.987, "LDA": 0.984, "PBE0": 0.987, "ωB97M-V": 0.988, "Hartree–Fock": 0.988, "MP2": 0.989, "CCSD(T)": 0.988, "ZBL": 1.03, "Kr–C": 1.07, "Molière": 1.25}, "formulas'_errors_in_%_of_r²SCAN's_area": {"ZBL": 4.2, "Kr–C": 8.7, "Molière": 26.7}, "nuclear_stopping": {"Ar on Cu": {"energy_in_the_laboratory_eV": 1629, "eV_Å²": {"r²SCAN": 762.0, "ZBL": 794.0}}, "Cu on Ar": {"energy_in_the_laboratory_eV": 2591, "eV_Å²": {"r²SCAN": 1210.0, "ZBL": 1260.0}}}}, {"energy_eV": 3000, "area_Å²": {"r²SCAN": 0.476, "LDA": 0.474, "PBE0": 0.476, "ωB97M-V": 0.476, "Hartree–Fock": 0.476, "MP2": 0.476, "CCSD(T)": 0.476, "ZBL": 0.481, "Kr–C": 0.5, "Molière": 0.545}, "formulas'_errors_in_%_of_r²SCAN's_area": {"ZBL": 1.0, "Kr–C": 5.1, "Molière": 14.4}, "nuclear_stopping": {"Ar on Cu": {"energy_in_the_laboratory_eV": 4886, "eV_Å²": {"r²SCAN": 1100.0, "ZBL": 1110.0}}, "Cu on Ar": {"energy_in_the_laboratory_eV": 7772, "eV_Å²": {"r²SCAN": 1750.0, "ZBL": 1770.0}}}}]}, "electronic_states": {"about": "In r²SCAN. The screening is the energy as a share of the bare nuclei's repulsion. The spin is the excess of electrons with one spin over those with the other, or 2S. Where S² is well over S(S + 1), the determinant mixes several spin states, and its spin needn't be the true ground state's. Other methods' spins are given where their lowest configuration's differs. A dipole is positive if the second atom's end is. The next configuration's energy is over the lowest's, and is given only where one that was run lies within 1 eV. It has to differ in its numbers of σ, π, δ or φ electrons, or of doubly filled orbitals.", "values": [{"distance_Å": 0.2, "screening": 0.261, "electrons": "21 σ, 20 π, 6 δ", "spin": 3, "S²": 3.76, "highest_filled_level_eV": -4.6, "dipole_D": 0.74, "starts_tried": 18}, {"distance_Å": 0.25, "screening": 0.203, "electrons": "20 σ, 23 π, 4 δ", "spin": 1, "S²": 0.75, "highest_filled_level_eV": -2.55, "dipole_D": -4.77, "spin_in_other_methods": {"Hartree–Fock": 3}, "next_configuration_eV": 0.75, "starts_tried": 15}, {"distance_Å": 0.3, "screening": 0.157, "electrons": "20 σ, 23 π, 4 δ", "spin": 1, "S²": 0.76, "highest_filled_level_eV": -3.62, "dipole_D": -4.49, "starts_tried": 12}, {"distance_Å": 0.35, "screening": 0.123, "electrons": "20 σ, 23 π, 4 δ", "spin": 1, "S²": 0.76, "highest_filled_level_eV": -3.26, "dipole_D": -4.62, "spin_in_other_methods": {"Hartree–Fock": 3}, "next_configuration_eV": 0.64, "starts_tried": 14}, {"distance_Å": 0.4, "screening": 0.0984, "electrons": "21 σ, 22 π, 4 δ", "spin": 3, "S²": 3.75, "highest_filled_level_eV": -3.25, "dipole_D": -0.57, "spin_in_other_methods": {"LDA": 1}, "next_configuration_eV": 0.15, "starts_tried": 18}, {"distance_Å": 0.45, "screening": 0.0807, "electrons": "21 σ, 22 π, 4 δ", "spin": 3, "S²": 3.75, "highest_filled_level_eV": -3.9, "dipole_D": -3.35, "starts_tried": 15}, {"distance_Å": 0.5, "screening": 0.0668, "electrons": "22 σ, 21 π, 4 δ", "spin": 1, "S²": 0.76, "highest_filled_level_eV": -2.64, "dipole_D": -3.39, "starts_tried": 12}, {"distance_Å": 0.6, "screening": 0.0434, "electrons": "22 σ, 21 π, 4 δ", "spin": 1, "S²": 0.76, "highest_filled_level_eV": -1.8, "dipole_D": -4.23, "next_configuration_eV": 0.02, "starts_tried": 9}, {"distance_Å": 0.7, "screening": 0.0279, "electrons": "23 σ, 20 π, 4 δ", "spin": 1, "S²": 0.75, "highest_filled_level_eV": -2.59, "dipole_D": -0.16, "starts_tried": 6}, {"distance_Å": 0.8, "screening": 0.0186, "electrons": "23 σ, 20 π, 4 δ", "spin": 1, "S²": 0.75, "highest_filled_level_eV": -3.16, "dipole_D": -0.81, "starts_tried": 6}, {"distance_Å": 0.9, "screening": 0.013, "electrons": "23 σ, 20 π, 4 δ", "spin": 1, "S²": 0.75, "highest_filled_level_eV": -3.51, "dipole_D": -0.85, "starts_tried": 6}, {"distance_Å": 1.0, "screening": 0.00922, "electrons": "23 σ, 20 π, 4 δ", "spin": 1, "S²": 0.75, "highest_filled_level_eV": -3.71, "dipole_D": -1.03, "starts_tried": 6}, {"distance_Å": 1.1, "screening": 0.00656, "electrons": "23 σ, 20 π, 4 δ", "spin": 1, "S²": 0.75, "highest_filled_level_eV": -3.8, "dipole_D": -1.35, "starts_tried": 6}, {"distance_Å": 1.2, "screening": 0.0046, "electrons": "23 σ, 20 π, 4 δ", "spin": 1, "S²": 0.75, "highest_filled_level_eV": -3.82, "dipole_D": -1.71, "starts_tried": 6}, {"distance_Å": 1.3, "screening": 0.00317, "electrons": "23 σ, 20 π, 4 δ", "spin": 1, "S²": 0.75, "highest_filled_level_eV": -3.82, "dipole_D": -2.06, "starts_tried": 6}, {"distance_Å": 1.4, "screening": 0.00215, "electrons": "23 σ, 20 π, 4 δ", "spin": 1, "S²": 0.75, "highest_filled_level_eV": -3.81, "dipole_D": -2.37, "starts_tried": 6}, {"distance_Å": 1.5, "screening": 0.00143, "electrons": "23 σ, 20 π, 4 δ", "spin": 1, "S²": 0.75, "highest_filled_level_eV": -3.81, "dipole_D": -2.61, "starts_tried": 6}, {"distance_Å": 1.6, "screening": 0.000942, "electrons": "23 σ, 20 π, 4 δ", "spin": 1, "S²": 0.75, "highest_filled_level_eV": -3.84, "dipole_D": -2.78, "starts_tried": 6}, {"distance_Å": 1.8, "screening": 0.0004, "electrons": "23 σ, 20 π, 4 δ", "spin": 1, "S²": 0.75, "highest_filled_level_eV": -3.95, "dipole_D": -2.89, "starts_tried": 8}, {"distance_Å": 2.0, "screening": 0.00017, "electrons": "23 σ, 20 π, 4 δ", "spin": 1, "S²": 0.75, "highest_filled_level_eV": -4.14, "dipole_D": -2.73, "starts_tried": 9}, {"distance_Å": 2.2, "screening": 7.5e-05, "electrons": "23 σ, 20 π, 4 δ", "spin": 1, "S²": 0.75, "highest_filled_level_eV": -4.35, "dipole_D": -2.39, "starts_tried": 9}, {"distance_Å": 2.4, "screening": 3.52e-05, "electrons": "23 σ, 20 π, 4 δ", "spin": 1, "S²": 0.75, "highest_filled_level_eV": -4.56, "dipole_D": -1.96, "starts_tried": 8}, {"distance_Å": 2.6, "screening": 1.66e-05, "electrons": "23 σ, 20 π, 4 δ", "spin": 1, "S²": 0.75, "highest_filled_level_eV": -4.74, "dipole_D": -1.53, "starts_tried": 8}, {"distance_Å": 2.8, "screening": 6.38e-06, "electrons": "23 σ, 20 π, 4 δ", "spin": 1, "S²": 0.75, "highest_filled_level_eV": -4.81, "dipole_D": -1.15, "starts_tried": 8}]}, "convergence_with_the_basis": [{"distance_Å": 0.35, "r²SCAN_eV": {"double_zeta": 2670.9, "triple_zeta": 2636.3, "quadruple_zeta": 2634.1}, "triple_over_quadruple_in_%": 0.1}, {"distance_Å": 0.7, "r²SCAN_eV": {"double_zeta": 304.2, "triple_zeta": 299.7, "quadruple_zeta": 299.4}, "triple_over_quadruple_in_%": 0.1}, {"distance_Å": 1.2, "r²SCAN_eV": {"double_zeta": 29.84, "triple_zeta": 28.84, "quadruple_zeta": 28.75}, "triple_over_quadruple_in_%": 0.3}, {"distance_Å": 1.6, "r²SCAN_eV": {"double_zeta": 4.643, "triple_zeta": 4.428, "quadruple_zeta": 4.399}, "triple_over_quadruple_in_%": 0.7}], "against_VASP": {"about": "How close VASP's PAW files can come. These are other runs than those above: r²SCAN without spin and with Fermi smearing of 0.3 eV, for the pair and its atoms, so that both codes treat spin and occupations alike. The values are free energies. VASP had its PBE-made files, a cubic box of 11 Å and the stated cutoff. Its error is against PySCF with all electrons, and includes those of its frozen cores, its overlapping spheres, its cutoff and its box, and that of PySCF's basis. The box's reached 3.5% in tests with Cs, at 3 eV. VASP's error is given as a percentage only where the all-electron repulsion is over 3 eV. A null is a run that didn't converge or finish, as VASP's may not where its spheres overlap far.", "values": [{"distance_Å": 0.8, "all_electrons_eV": 175.2, "VASP_eV": {"Ar and Cu at 400 eV": 150.7, "Ar and Cu_pv at 400 eV": 148.2, "Ar_GW and Cu_sv_GW at 900 eV": 181.7}, "error_in_%": {"Ar and Cu at 400 eV": -14.0, "Ar and Cu_pv at 400 eV": -15.4, "Ar_GW and Cu_sv_GW at 900 eV": 3.7}}, {"distance_Å": 0.9, "all_electrons_eV": 108.3, "VASP_eV": {"Ar and Cu at 400 eV": 105.0, "Ar and Cu_pv at 400 eV": 101.4, "Ar_GW and Cu_sv_GW at 900 eV": 108.0}, "error_in_%": {"Ar and Cu at 400 eV": -3.0, "Ar and Cu_pv at 400 eV": -6.3, "Ar_GW and Cu_sv_GW at 900 eV": -0.3}}, {"distance_Å": 1.0, "all_electrons_eV": 69.38, "VASP_eV": {"Ar and Cu at 400 eV": 73.33, "Ar and Cu_pv at 400 eV": 69.9, "Ar_GW and Cu_sv_GW at 900 eV": 68.83}, "error_in_%": {"Ar and Cu at 400 eV": 5.7, "Ar and Cu_pv at 400 eV": 0.7, "Ar_GW and Cu_sv_GW at 900 eV": -0.8}}, {"distance_Å": 1.1, "all_electrons_eV": 44.98, "VASP_eV": {"Ar and Cu at 400 eV": 49.15, "Ar and Cu_pv at 400 eV": 47.04, "Ar_GW and Cu_sv_GW at 900 eV": 45.57}, "error_in_%": {"Ar and Cu at 400 eV": 9.3, "Ar and Cu_pv at 400 eV": 4.6, "Ar_GW and Cu_sv_GW at 900 eV": 1.3}}, {"distance_Å": 1.2, "all_electrons_eV": 29.03, "VASP_eV": {"Ar and Cu at 400 eV": 31.4, "Ar and Cu_pv at 400 eV": 30.57, "Ar_GW and Cu_sv_GW at 900 eV": 30.11}, "error_in_%": {"Ar and Cu at 400 eV": 8.2, "Ar and Cu_pv at 400 eV": 5.3, "Ar_GW and Cu_sv_GW at 900 eV": 3.8}}, {"distance_Å": 1.3, "all_electrons_eV": 18.54, "VASP_eV": {"Ar and Cu at 400 eV": 19.54, "Ar and Cu_pv at 400 eV": 19.37, "Ar_GW and Cu_sv_GW at 900 eV": 19.47}, "error_in_%": {"Ar and Cu at 400 eV": 5.4, "Ar and Cu_pv at 400 eV": 4.5, "Ar_GW and Cu_sv_GW at 900 eV": 5.0}}, {"distance_Å": 1.4, "all_electrons_eV": 11.72, "VASP_eV": {"Ar and Cu at 400 eV": 12.11, "Ar and Cu_pv at 400 eV": 12.12, "Ar_GW and Cu_sv_GW at 900 eV": 12.27}, "error_in_%": {"Ar and Cu at 400 eV": 3.4, "Ar and Cu_pv at 400 eV": 3.4, "Ar_GW and Cu_sv_GW at 900 eV": 4.7}}, {"distance_Å": 1.5, "all_electrons_eV": 7.36, "VASP_eV": {"Ar and Cu at 400 eV": 7.556, "Ar and Cu_pv at 400 eV": 7.576, "Ar_GW and Cu_sv_GW at 900 eV": 7.585}, "error_in_%": {"Ar and Cu at 400 eV": 2.7, "Ar and Cu_pv at 400 eV": 2.9, "Ar_GW and Cu_sv_GW at 900 eV": 3.0}}, {"distance_Å": 1.6, "all_electrons_eV": 4.608, "VASP_eV": {"Ar and Cu at 400 eV": 4.742, "Ar and Cu_pv at 400 eV": 4.724, "Ar_GW and Cu_sv_GW at 900 eV": 4.662}, "error_in_%": {"Ar and Cu at 400 eV": 2.9, "Ar and Cu_pv at 400 eV": 2.5, "Ar_GW and Cu_sv_GW at 900 eV": 1.2}}, {"distance_Å": 1.8, "all_electrons_eV": 1.825, "VASP_eV": {"Ar and Cu at 400 eV": 1.887, "Ar and Cu_pv at 400 eV": 1.866, "Ar_GW and Cu_sv_GW at 900 eV": 1.807}}, {"distance_Å": 2.0, "all_electrons_eV": 0.763, "VASP_eV": {"Ar and Cu at 400 eV": 0.789, "Ar and Cu_pv at 400 eV": 0.782, "Ar_GW and Cu_sv_GW at 900 eV": 0.748}}]}, "run_times": ["a free atom's levels in PySCF, in r²SCAN and then Hartree–Fock, to choose its frozen core, 2 runs (1 atoms): 3 s each on 16 vCPUs (AMD EPYC).", "all-electron runs of a free atom in PySCF: a search of its configurations in r²SCAN, and then LDA, PBE0, ωB97M-V, Hartree–Fock, MP2 and CCSD(T), 2 runs (1 atoms): 12 to 32 s each on 16 vCPUs (AMD EPYC).", "all-electron runs of the pair at each distance in PySCF: a search of its configurations in r²SCAN, and then LDA, PBE0, ωB97M-V, Hartree–Fock, MP2 and CCSD(T) (2 atoms): 982 s on 32 vCPUs (AMD EPYC).", "a search of the pair's configurations, in all-electron Hartree–Fock in PySCF (2 atoms): 228 s on 16 vCPUs (AMD EPYC).", "all-electron runs of a free atom in PySCF, from each high-spin filling of its s and d orbitals: r²SCAN, LDA, PBE0, ωB97M-V, Hartree–Fock, MP2 and CCSD(T) (1 atoms): 25 s on 16 vCPUs (Intel Xeon).", "all-electron r²SCAN single points without spin in PySCF, of the pair and its atoms (2 atoms): 87 s on 16 vCPUs (AMD EPYC)."]}